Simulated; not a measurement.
{"formula": "Tl3CrBr6", "space_group": "P2_1/c", "property": "orbital make-up of the electronic states", "method": {"name": "r²SCAN+U+rVV10 (U = 1 eV on Cr), with Löwdin's projections of the states", "program": "our DFT code", "known_error": "In our tests on eleven compounds of Cr to Ni, VASP's U, which acts on other orbitals than our DFT code's, gave the d states 1 to 9 points more of the valence edge, in one made the lowest empty state another band's, and moved the d states' centre up by up to 0.4 eV and the anion's p down by up to 0.6 in the five where those were compared, while another choice of orbitals often changes a share by 10 to 60% of itself."}, "notes": ["Our DFT code projects the states on free atoms' orbitals, made orthogonal by Löwdin's method, and our own script averages over energy, so counts and shares are approximate.", "A shell's centre is the mean energy of the middle 80% of its filled states, over all its element's atoms, and its marks are the means around their 10% and 90% points. Its count includes its share of the bonds, so a formally empty shell has one too.", "Energies are from the valence-band top, and states are counted down to −17 eV. A shell may have gaps between its marks, so its centre is a mean and needn't be a level. Weight in a distant band can pull a mark far out, and the centre too.", "The U lowers the filled states of the shell that it acts on and raises the empty ones, so these figures depend on its size.", "The shares of the highest filled and the lowest empty state are means over any states that are degenerate with them. Those within 0.3 eV can differ, since a flatter band nearby can outweigh that state.", "The rest of the states lies in shells that aren't named, such as most elements' outer s, or in no orbital, as between the atoms. Most metals' empty p shells aren't projected on, so their neighbours' counts and shares take in part of that weight.", "These states are calculated without spin–orbit coupling, which would split Br 4p and Tl 6p.", "The remaining notes are on the crystal's structure and ground state.", "In our tests on five chlorides and bromides, the gap in r²SCAN with a U was up to 1.5 eV too narrow.", "r²SCAN+U+rVV10 can choose the wrong magnetic order, or give one to a crystal that really has none."], "caution": "The crystal's structure or ground state is in some doubt; see the notes after the results.", "values": {"filled_shells": {"Tl 6s": {"electrons_per_atom": 1.9, "centre_eV": -3.53, "lower_mark_eV": -5.1, "upper_mark_eV": -0.4}, "Tl 6p": {"electrons_per_atom": 0.8, "centre_eV": null, "lower_mark_eV": null, "upper_mark_eV": -1.1}, "Cr 3d": {"electrons_per_atom": 4.5, "centre_eV": -2.45, "lower_mark_eV": -4.1, "upper_mark_eV": -0.9}, "Br 4p": {"electrons_per_atom": 5.4, "centre_eV": -1.91, "lower_mark_eV": -3.8, "upper_mark_eV": -0.6}}, "shares_within_0.3_eV_of_the_valence_band_top_percent": {"Br 4p": 72, "Tl 6s": 22, "Cr 3d": 4, "Tl 6p": 2, "the rest": 1}, "shares_within_0.3_eV_of_the_conduction_band_bottom_percent": {"Cr 3d": 54, "Br 4p": 32, "Tl 6p": 7, "Tl 6s": 1, "the rest": 6}, "shares_of_the_highest_filled_state_percent": {"Br 4p": 74, "Tl 6s": 24, "Tl 6p": 1, "the rest": 1}, "shares_of_the_lowest_empty_state_percent": {"Cr 3d": 56, "Br 4p": 26, "Tl 6p": 11, "the rest": 7}, "other_spins_edge_below_the_valence_band_top_eV": 0.02, "other_spins_edge_above_the_conduction_band_bottom_eV": 1.33, "top_and_bottom_have_opposite_spins": false}, "structure": {"cell": {"a": 7.075, "b": 8.322, "c": 12.34, "beta": 120.2}, "sites": [["Tl", "2a", 0, 0, 0], ["Tl", "4e", 0.1981, 0.0908, 0.7515], ["Cr", "2d", 0.5, 0, 0.5], ["Br", "4e", 0.1615, 0.1495, 0.4633], ["Br", "4e", 0.295, 0.7353, 0.4364], ["Br", "4e", 0.4025, 0.0503, 0.2763]], "relaxed_in": "r²SCAN+U+rVV10 (U = 1 eV on Cr)", "starting_structure": "a calculated one from the Alexandria database"}, "ground_state": {"method": "r²SCAN+U+rVV10", "program": "our DFT code", "energy_above_hull_meV_per_atom": 27, "magnetic_order": "ferromagnetic", "kind_of_order_is_decided_in_this_method": false}, "notes_on_the_results": {"notes": ["Part of Tl 6p lies far down, among the s bands, which pull its lower mark down to −14.3 eV, and can pull its centre too, which comes out at −4.37 eV, so neither is given as a value.", "The remaining notes are on the crystal's structure and ground state.", "Another structure of this formula, one built by analogy with a form of Rb₃CrBr₆, in space group R-3c, lies 7 meV per atom below the crystal.", "The magnetic order is undecided, since the lowest states are too close to rank with confidence. The spins lie 7.1 Å or more apart and hardly couple, so they would be paramagnetic at all but the lowest temperatures.", "The gap depends on the order: in r²SCAN+U+rVV10 and on the same k-points, another state, with opposed spins and no net moment, has a gap that is 0.16 eV wider."]}, "run_times": {"this_property": ["Our DFT code, r²SCAN+U+rVV10 single point with density of states (20 atoms, 36 k-points, 336-point k-mesh for the density of states, spin-polarised): 99 s on 16 vCPUs (AMD EPYC)."]}}